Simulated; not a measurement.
{"formula": "KFeNbSe3", "space_group": "P2_1/m", "property": "a calculation that gave no result", "of": {"calculation": "a fit to the energies of spin orders", "settings": {"transition": "Néel"}}, "method": {"name": "a fit to the energies of spin orders, for the crystal as relaxed in r²SCAN", "program": "The DFT code for the ground state"}, "notes": ["The remaining notes are on the crystal's structure and ground state.", "r²SCAN's large moments can open a gap in a chalcogenide or pnictide of Fe, Co or Ni that is really a metal, as FeSe is, though a real gap may also be over twice as wide.", "r²SCAN can choose the wrong magnetic order, or give one to a crystal that really has none.", "r²SCAN puts the magnetic metals Cr, Fe and Co too low in energy beside many of their compounds, so this crystal's energy above the hull may be too high."], "caution": "Some of these results are doubtful; see the notes after them.", "structure": {"cell": {"a": 8.623, "b": 3.703, "c": 9.774, "beta": 115.35}, "sites": [["K", "2e", 0.2495, 0.25, 0.2605], ["Fe", "2e", 0.0839, 0.25, 0.6037], ["Nb", "2e", 0.7047, 0.25, 0.1786], ["Se", "2e", 0.1007, 0.25, 0.8562], ["Se", "2e", 0.5375, 0.25, 0.8689], ["Se", "2e", 0.7636, 0.25, 0.4613]], "relaxed_in": "r²SCAN", "starting_structure": "a calculated one from the Alexandria database"}, "ground_state": {"method": "r²SCAN", "program": "dft", "energy_above_hull_meV_per_atom": 28, "magnetic_order": "antiferromagnetic", "kind_of_order_is_decided_in_this_method": false}, "notes_on_the_results": {"notes": ["Those differ slightly, which adds to the error of any difference between the runs, and can by itself fail a check.", "The calculation in r²SCAN gave no ordering temperature. The couplings were to be fitted to the energies of collinear orders. 15 runs were made, in cells of up to 24 atoms, of which 11 are left out, for moments that changed their sizes or directions. The k-meshes have 36 to 72 points. That leaves too few to fix the couplings, so there are no values. Spins that turn over or change size with their order don't follow a Heisenberg model.", "The remaining notes are on the crystal's structure and ground state.", "The magnetic order is undecided, since the lowest states are too close to rank with confidence.", "The gap depends on the order: in r²SCAN and on the same k-points, another state, with a net moment of 2.0 μB per formula unit, has a gap that is 0.16 eV narrower."]}, "run_times": {"this_calculation": ["r²SCAN single point, 5 runs (24 atoms, 36 k-points, spin-polarised): 14 to 69 s each on 16 vCPUs (Intel Xeon), summing to 2.6 min.", "r²SCAN single point, 2 runs (12 atoms, 72 k-points, spin-polarised): 37 to 57 s each on 4 vCPUs (Intel Xeon).", "r²SCAN single point, 3 runs (12 atoms, 72 k-points, spin-polarised): 80 s to 2.6 min each on 4 vCPUs (Intel Xeon), summing to 6.0 min.", "r²SCAN single point, 5 runs (24 atoms, 36 k-points, spin-polarised): 61 s to 1.8 min each on 16 vCPUs (Intel Xeon), summing to 6.7 min.", "Together these used 3.0 vCPU-hours."]}}